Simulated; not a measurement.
{"formula": "SrBiCuTe3", "space_group": "P2_1/m", "property": "band gap", "method": {"name": "HSE06, without phonons or spin–orbit coupling, but for the values that name the coupling", "program": "dft", "known_error": "In our tests on 56 compounds of Tl, Pb or Bi, HSE06 without spin–orbit coupling missed the measured gap by 0.5 eV on average, and was usually too wide."}, "notes": ["The change that spin–orbit coupling makes to the gap is from HSE06 made self-consistent with it.", "The gap with the coupling is the one to compare with measurement.", "In our tests on 16 gaps under 4 eV, HSE06 with the coupling was 0.2 eV narrower than measured on average, and it can be 1 eV narrower in an ionic crystal.", "Coordinates of k are in the reciprocal axes of the conventional cell.", "The remaining notes are on the crystal's structure and ground state.", "The ground state's two gaps alone don't show whether spin–orbit coupling has inverted the bands."], "caution": "Some of these results are doubtful; see the notes after them.", "values": {"band_gap_eV": 1.26, "gap_type": "indirect", "valence_top_at": "zone-boundary point k = (0.5, 0, −0.5)", "conduction_bottom_at": "zone-boundary point k = (0.5, 0, 0)", "least_direct_gap_eV": 1.3, "least_direct_gap_at": "zone-boundary point k = (0.5, 0, 0)", "band_gap_with_spin_orbit_eV": 0.49, "gap_type_with_spin_orbit": "indirect, but nearly direct", "least_direct_gap_with_spin_orbit_eV": 0.52}, "structure": {"cell": {"a": 9.315, "b": 4.356, "c": 9.525, "beta": 102.33}, "sites": [["Sr", "2e", 0.1707, 0.25, 0.2459], ["Bi", "2e", 0.6636, 0.25, 0.1532], ["Cu", "2e", 0.0657, 0.25, 0.5653], ["Te", "2e", 0.1057, 0.25, 0.8684], ["Te", "2e", 0.5696, 0.25, 0.8191], ["Te", "2e", 0.7808, 0.25, 0.4834]], "relaxed_in": "r²SCAN+rVV10", "starting_structure": "a calculated one from the Alexandria database"}, "ground_state": {"method": "r²SCAN+rVV10", "program": "dft", "energy_above_hull_meV_per_atom": 53, "band_gap_eV": 0.78, "band_gap_with_spin_orbit_eV": 0.11, "magnetic_order": "none"}, "notes_on_the_results": {"notes": ["In so narrow a gap the coupling may have inverted the bands, which this calculation doesn't check."]}, "run_times": {"this_property": ["HSE06 single point with band energies (12 atoms, 48 k-points, bands at 4 k-points): 29 s on 32 vCPUs (AMD EPYC).", "HSE06 single point with band energies, 2 runs (12 atoms): 22 s (12 k-points, bands at 5 k-points) and 31 s (30 k-points, bands at 4 k-points) on 16 vCPUs (AMD EPYC).", "HSE06 single point (12 atoms, 48 k-points): 24 s on 32 vCPUs (AMD EPYC).", "HSE06 single point, 2 runs (12 atoms): 14 s (12 k-points) and 23 s (30 k-points) on 16 vCPUs (AMD EPYC).", "HSE06+SOC single point with band energies, 5 runs (12 atoms, 30 k-points): from 2.6 min (bands at 2 k-points) to 3.7 min (bands at 14 k-points) on 32 vCPUs (AMD EPYC), summing to 16 min.", "Together these used 9.6 vCPU-hours."]}}